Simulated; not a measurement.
{"formula": "LiZn2InS4", "space_group": "I-42m", "property": "refractive index and optical absorption", "method": {"name": "r²SCAN by independent particles, moved to HSE06's gap, without excitons, local fields, phonons or spin–orbit coupling", "program": "dft", "known_error": "In our tests on 54 crystals with direct gaps over 1.2 eV, it missed the refractive index measured below the gap by 3% on average, while Abbe numbers were about a quarter too high, and absorption near the edge was often only half the measured."}, "notes": ["The onsets share the error of HSE06's gap. In our tests on 150 semiconductors to which it gave 1 to 4 eV, HSE06 missed the measured gap by 0.3 eV on average, and was up to about 1 eV too narrow in ionic ones.", "The remaining notes are on the crystal's structure and ground state.", "The gap in r²SCAN is typically 20 to 30% too narrow, by our tests."], "structure": {"cell": {"a": 5.501, "c": 11.097}, "sites": [["Li", "2a", 0, 0, 0], ["Zn", "4d", 0, 0.5, 0.25], ["In", "2b", 0, 0, 0.5], ["S", "8i", 0.244, 0.244, 0.1316]], "relaxed_in": "r²SCAN", "starting_structure": "a calculated one, made by putting other elements into a structure from the Materials Project or the Crystallography Open Database and relaxing it with the learned potential PET-OMat"}, "values": {"refractive_index_at_long_wavelengths": 2.24, "electronic_permittivity": 5.02, "refractive_index_at_589_nm": 2.34, "birefringence_at_long_wavelengths": 0.003, "birefringence_at_589_nm": 0.003, "abbe_number": 16, "onset_of_direct_absorption_at_1_per_μm_eV": 3.25, "onset_above_band_gap_eV": 0.02, "onset_of_direct_absorption_at_10_per_μm_eV": 4.06, "direct_absorption_at_589_nm_per_μm": 0, "efficiency_of_an_ideal_solar_cell_0.5_μm_thick_by_direct_absorption_percent": 2.5}, "ground_state": {"method": "r²SCAN", "program": "dft", "energy_above_hull_meV_per_atom": 9, "magnetic_order": "none"}, "notes_on_the_results": {"notes": ["Every transition is moved up by 0.62 eV, which makes the least direct gap 3.23 eV, as in HSE06. That is also its band gap.", "The transition across r²SCAN's least direct gap, at Γ, is allowed: its Kane energy 2|p|²/m is 8.94 eV, as a mean over polarisations (9.0 across c and 8.8 along c). That is summed over the 3 transitions within about 0.03 eV of the lowest.", "The polarisations' onsets lie close together: their spread, from where one reaches 1 per μm to where all do, is 0.01 eV.", "Up to 10 eV, the mean ε₂, smoothed by 0.1 eV, has peaks of 11 at 6.8 eV and 7.7 at 8.7 eV."]}, "run_times": {"this_property": ["HSE06 single point (8 atoms, 75 k-points): 9 s on 16 vCPUs (Intel Xeon).", "r²SCAN single point with independent-particle optics (8 atoms, 5×5×5 k-mesh, 65 bands, k·p interpolation between the k-points): 42 s on 4 vCPUs (Intel Xeon).", "r²SCAN single point with independent-particle optics (8 atoms, 5×5×5 k-mesh, 1 k-point for the optics, 16 empty bands): 22 s on 4 vCPUs (Intel Xeon).", "Together these used 6.7 vCPU-minutes."]}}